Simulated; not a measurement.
{"formula": "Ti2V2C3", "space_group": "C2/m", "property": "surface energy and work function", "of": {"face": "(3 1 -1)", "termination": "V, with Ti2C3 at 0.16 Å beneath it as cut"}, "method": {"name": "r²SCAN on a slab", "program": "dft", "known_error": "In our r²SCAN tests, work functions were 0.2 eV too low on average and up to 0.7 (37 faces of 16 crystals), and five elements' mean surface energies within 21% of measurement; compounds' are untested."}, "notes": ["The surface stress is rough: in our test on one face of a metal, it went from 0.8 to 1.9 N/m with the mesh and the thickness.", "The slab is bare and stoichiometric. A learned potential (PET-OMat) chose its cut and starting positions, from which r²SCAN relaxed it. A reconstruction may have been missed, and no other thickness was tried."], "values": {"surface_energy_J_per_m2": 2.13, "work_function_eV": 4.14, "tensile_surface_stress_averaged_over_directions_N_per_m": 2.7, "outer_atoms_move_out_from_slab_middle_A": {"V": -0.26}}, "structure": {"cell": {"a": 10.065, "b": 3.021, "c": 5.115, "beta": 104.05}, "sites": [["Ti", "4i", 0.3807, 0, 0.1331], ["V", "4i", 0.1425, 0, 0.3521], ["C", "2a", 0, 0, 0], ["C", "4i", 0.2478, 0, 0.7437]], "relaxed_in": "r²SCAN", "starting_structure": "a calculated one from the Alexandria database", "slab": {"atoms": 35, "thickness_A": 10.8, "surface_cell": {"a": 5.94, "b": 6.42, "gamma": 66.3}}}, "ground_state": {"method": "r²SCAN", "program": "dft", "energy_above_hull_meV_per_atom": 0, "magnetic_order": "none"}, "notes_on_the_results": {"notes": ["The cut breaks 22.9 Ti–V (2.87 to 3.09 Å), 11.4 Ti–C (2.14 to 2.18 Å), 11.4 Ti–Ti (3.02 to 3.05 Å), 8.6 V–V (2.77 to 3.02 Å) and 5.7 V–C (2.00 Å) bonds per nm², for the two new faces together."]}, "run_times": {"this_property": ["The learned potential PET-OMat, first guess at the structure, which DFT may not use (7 atoms): 8 s on 4 vCPUs (AMD EPYC).", "The learned potential PET-OMat, screening and relaxations of candidate slabs, 3 runs (at most 112 atoms): from 25 s (1 face) to 3.0 min (15 faces) on 16 vCPUs, summing to 4.2 min.", "r²SCAN relaxation in a fixed cell (35 atoms, 42 k-points, cell with vacuum, 5 steps): 30 s on 16 vCPUs (AMD EPYC).", "r²SCAN single point, 2 runs: 23 s (7 atoms, 2,772 k-points) and 29 s (35 atoms, 90 k-points, cell with vacuum) on 16 vCPUs.", "r²SCAN single point (7 atoms, 2,790 k-points): 1.7 min on 4 vCPUs (Intel Xeon Platinum 8488C).", "r²SCAN relaxation in a fixed cell, 3 runs (cell with vacuum): from 25 s (21 atoms, 96 k-points, 6 steps) to 79 s (42 atoms, 48 k-points, 5 steps) on 16 vCPUs, summing to 2.6 min.", "r²SCAN single point, 5 runs: from 27 s (7 atoms, 2,772 k-points) to 1.8 min (42 atoms, 99 k-points, cell with vacuum) on 16 vCPUs, summing to 4.8 min.", "Together these used 3.6 vCPU-hours.", "These runs were for 4 cuts of its faces together."]}}